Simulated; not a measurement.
{"step": "Si2H6* → 2 SiH3*", "covered_by": "F*, 12 in the cell, or 11.9 a nm²", "face": "Rh(111)", "about": "Part of a network of reactions for the thermal atomic layer deposition of Rh on itself. The slab was cut from the crystal at rev-vdW-DF2's lattice (a = 3.811 Å), and is 6.6 Å thick, with its lowest 50% of atoms held. In rev-vdW-DF2's tests of this slab with Cl, CO and an adatom, a finer k-mesh than the energies' moved an energy of adsorption by up to 0.01 eV (0.6%), a wider cell (where the site was the same) by 0.04 eV (2.1%), and more held layers by 0.06 eV (3.0%), where the percentages are of those energies' mean size. The clean slab has no moment in rev-vdW-DF2, but r²SCAN+rVV10 has a magnetic state that is 3 meV an atom lower, which isn't used.", "method": "Plane-wave PAW DFT in our DFT code. rev-vdW-DF2 made the structures and vibrations, from starts that learned potentials proposed, and r²SCAN+rVV10, optB88-vdW and RPBE are single points on those structures. optB88-vdW is close kin to rev-vdW-DF2, so their agreement shows little. RPBE has no dispersion, so it binds large fragments too weakly, to the slab and to each other. A star marks what is adsorbed. Energies are electronic, with no zero-point energy unless they say so. PET-MAD ran with D3 dispersion. The slab is Rh64, with its lowest 32 atoms held, in a cell of 1.01 nm² by 25 Å, with a dipole correction. Its k-mesh is 2×2 shifted for structures and 3×3 shifted for energies, which are extrapolated from a Gaussian smearing of 0.2 eV. Each energy had a search for lower electronic states. rev-vdW-DF2's also tested for a magnet, and the other methods have spin only where it found one. In a bond or a structure the slab's atoms are marked (s) and the layer's (l), and z is from the slab's highest atom under the layer alone. Atoms count as bonded within 1.22 times the sum of their covalent radii plus 0.1 Å, and hollows of different stacking aren't told apart. Wavenumbers are with the slab held still, so by the reduced mass the stretch of a bond to one of its atoms is too low, by up to about half where that atom is much the lighter. The layer is held still too, so the stretch of a heavy atom's bond to one of its light atoms can be several times too low. The layer's copies are spectators, and whatever the equation names is added to them. Every structure has that same count, which stay whole on the slab but are arranged anew, and its energy is taken against the layer alone, as its own search arranged it, which needn't be the lowest way. What is added can squeeze the spectators into the rest of a small cell, which can cost more than on a wide face at this coverage. Only a metal atom that is added, bare or in a complex, may bond to spectators, and not if one of its ligands is their like. Any other bond to one counts as another species, and so as another step. Whether such a layer would form, or last at a process's temperature, isn't tested here. Each reactant and product is at its lowest found, in a cell of its own with the whole layer. But Si2H6* was sought by landing the free molecule, so a lower form may lie behind a barrier. A path may pass through such a form, and the values still count from the given one.", "the_layer_alone_in_rev-vdW-DF2": {"copies_by_their_bonds": {"F to 2 Rh": 6, "F to 1 Rh": 4, "F to 3 Rh": 2}}, "search": "The learned potential PET-MAD began 36 scans and 80 guesses with the bonds half made, and refined the lowest.", "known_errors": ["Against 15 barriers of small molecules on Ru, Rh, Ir and NiAl, derived from measurements (three are those of functionals that match molecular beams, one of them RPBE), the mean absolute error was 0.41 eV (46% of the mean size) in rev-vdW-DF2, 0.50 (55%) in r²SCAN+rVV10, 0.35 (39%) in optB88-vdW and 0.16 (18%) in RPBE. On average rev-vdW-DF2 put the 7 from the gas 0.56 eV (77%) too low, the 5 splittings on the surface 0.29 eV (31%) too low and the 3 recombinations 0.28 eV (22%) too high. In rev-vdW-DF2, 29 differences between them of over 0.2 eV (0.87 on average) were 58% off, and 86% had the right sign. So rev-vdW-DF2 missed our pass mark (0.2 eV and 25%, with differences under 50% off and 85% right in sign). RPBE met it. Trends between faces are barely tested. No measured case had a halogen, a precursor or a large ligand, or was on Mo or a silicide.", "That check is of clean faces. Among spectators only two values were checked, water's binding among O on Ru and CO's barrier to burning among O on Rh (with 0.44 of a layer, against the measured 0.5), and the mean absolute error was 0.18 eV (20% of the mean size) in rev-vdW-DF2, 0.33 (37%) in r²SCAN+rVV10, 0.18 (21%) in optB88-vdW and 0.27 (30%) in RPBE. These are too few for a pass.", "A lower arrangement may exist. A fragment that is no step's reactant has seldom had such a start.", "Of 161 random states and tops on covered faces, a search twice as long from another seed found one lower by over 0.1 eV for 29 (18%), by 1.12 eV at most, and only a higher one for 25. It found one for 1 of the 2 that had none.", "In 14 random cases with no spin in the narrower cells, VASP's r²SCAN+rVV10 gave the saddles' heights over their two ends within 0.008 eV of this program's on average (1.0% of their mean size), and 0.04 eV at worst."], "outcome": "Its barrier is unknown, which doesn't show that the step is slow. The search with the potential found no path from these reactants to these products. That may mean that the layer leaves it no room or reacts with it, or only that the search failed.", "reaction_energy_eV": {"covered": {"rev-vdW-DF2": 0.01, "r²SCAN+rVV10": 0.29, "optB88-vdW": -0.11, "RPBE": 0.33, "range": "0.44 eV, 238% of their mean size (0.40 eV without RPBE)", "signs": "differ"}}, "doubts": ["Some of these results are doubtful; see the notes after them."], "notes_on_the_results": {"doubts": ["In rev-vdW-DF2 2 of 6 starts of Si2H6* didn't stay as they were. The lowest of those became SiH3Si* + 3 H*, 4.53 eV below the given state, which may be short-lived.", "On PET-MAD 15 of 56 starts of Si2H6* broke up, so it may split where it reaches the slab, as most of those starts put it in a ready hole in the layer. Its state is only the lowest that stayed whole.", "In rev-vdW-DF2 2 of 5 starts of SiH3* didn't stay as they were. The lowest of those became 3 H* + Si*, 6.60 eV below the given state, which may be short-lived."]}, "run_times": ["a search for a fragment's layers with the learned potential PET-MAD (88 atoms): 1,709 s on 16 vCPUs (AMD EPYC).", "anneals by molecular dynamics, and relaxations with a learned potential, and not DFT (76 atoms): 104 s on one shared H100.", "relaxations with a learned potential, and not DFT (76 atoms): 2 s on one shared H100.", "rev-vdW-DF2 relaxation of a slab in our DFT code, 4 runs (76 atoms): 58 to 104 s each on 16 vCPUs (AMD EPYC).", "rev-vdW-DF2 single point on a slab in our DFT code, with a search for lower electronic states (76 atoms): 303 s on 16 vCPUs (AMD EPYC).", "a search for a fragment's poses with the learned potential PET-MAD (72 atoms): 198 s on 16 vCPUs (AMD EPYC).", "a search for a fragment's poses among spectators with the learned potential PET-MAD (84 atoms): 715 s on 16 vCPUs (AMD EPYC).", "a search for a step's saddles with the learned potential PET-MAD (84 atoms): 1,053 s on 16 vCPUs (AMD EPYC)."]}